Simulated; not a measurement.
{"formula": "Sc5Mg4Ag", "space_group": "P4/mmm", "property": "magnetic ground state among collinear orders", "method": {"name": "r²SCAN", "program": "dft", "known_error": "On metals with no moment on V to Ni or in an f shell in our tests, it told rightly whether a magnet has a net moment or is an antiferromagnet in 4 of 7, gave moments to 7 of 18 that have no magnetic order, and made weak magnets' moments several times too large. Its competing phases and elements may have used any of our builds. Put on one zero, their energies agreed within 0.13 meV per atom in nine of ten, but about one magnetic run in fifty ended in another state."}, "notes": ["The moments are spins alone, and a site's is that within a sphere whose radius is about 0.4 of its atom's shortest bond.", "A label such as Sc1 counts that element's sites, in the structure's order."], "caution": "Some of these results are doubtful; see the notes after them.", "structure": {"cell": {"a": 3.534, "c": 18.042}, "sites": [["Sc", "1a", 0, 0, 0], ["Sc", "2g", 0, 0, 0.2055], ["Sc", "2g", 0, 0, 0.4099], ["Mg", "2h", 0.5, 0.5, 0.1028], ["Mg", "2h", 0.5, 0.5, 0.306], ["Ag", "1d", 0.5, 0.5, 0.5]], "relaxed_in": "r²SCAN", "starting_structure": "a calculated one from the Alexandria database"}, "values": {"magnetic_order": "ferrimagnetic", "kind_of_order_is_decided_in_this_method": false, "net_moment_μB_per_formula_unit": 0.25, "magnetisation_T": 0.013, "site_moments_μB": {"Sc1": -0.22, "Sc2": 0.18}, "spin_polarisation_at_fermi_level_percent": -2, "list_of_orders": [{"order": "spins opposed in none of the Sc1–Sc1 pairs at 3.53 Å, all of the Sc1–Sc2 pairs at 3.71 Å and all of the Sc2–Sc2 pairs at 10.63 Å", "energy_meV_per_magnetic_atom": -0.1}, {"order": "the ground state's order (spins opposed in none of the Sc1–Sc1 pairs at 3.53 Å, all of the Sc1–Sc2 pairs at 3.71 Å and none of the Sc2–Sc2 pairs at 10.63 Å)", "energy_meV_per_magnetic_atom": 0}, {"order": "parallel spins (0.2 μB on only 1/3 of the Sc)", "energy_meV_per_magnetic_atom": 0.8}]}, "ground_state": {"method": "r²SCAN", "program": "dft", "energy_above_hull_meV_per_atom": 5}, "notes_on_the_results": {"notes": ["By their coarse meshes of k-points, the list's energies can be several meV off.", "The polarisation is averaged over about 0.1 eV, and is negative since it favours the minority spin.", "The magnetic order is undecided, since the lowest states are too close to rank with confidence. One of them has a net moment of 0.6 μB per formula unit, and the values are for another. Spins are parallel out to 3.53 Å, and opposed in all of the Sc1–Sc2 pairs at 3.71 Å and in none of the Sc1–Sc1 pairs at 5.00 Å. DFT often gives a metal weak moments that the real one lacks, so this one's may not be real.", "No state is clearly lower than this one, of those found from 14 collinear starts. The list's distances and energies, per magnetic atom, are from rougher runs with fewer k-points, on the structure relaxed from parallel spins. With the full k-points, and relaxed only where that promised a gain, this state lies 2.0 meV per magnetic atom below parallel spins. The list leaves out further states, from +0.8 up. The atoms that count as magnetic here are 3/5 of the Sc."]}}